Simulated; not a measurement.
{"formula": "Ba2CuGa5", "space_group": "Cmcm", "property": "optical response and colour of a metal", "method": {"name": "r²SCAN", "program": "dft", "known_error": "In our tests on 21 metals, its reflectance near 633 nm missed the measured one by 4 percentage points in the median, but by 19 to 28 in copper, TiN and AuAl₂, and in an earlier test by 38 in VN."}, "notes": ["The spectrum is that of independent particles, without local fields or spin–orbit coupling. The free electrons' damping isn't calculated, but taken as 0.1 eV. The transitions between bands are smeared by 0.1 eV, and their lifetimes, which would smooth peaks and dips, are left out.", "A reflectance is a flat surface's at normal incidence, and the colour is that of its mirror reflection in daylight. They and ε are means over polarisations. The film is free-standing and has that mean ε, and the sunlight is AM1.5G. The sphere is far smaller than the wavelength, and a value for a range is a mean over photon energy.", "The lowest plasmon is taken as the first energy at which ε₁ rises through zero with an ε₂ under 2, or under 5 if that zero is sharp. The strongest peak of energy loss can lie far higher. Over 8 eV ε₁ often grazes zero, so the plasmon can be many eV wide, and another zero could have counted. Its energy hasn't been tested against measurement."], "caution": "The crystal's structure or ground state is in some doubt; see the notes after the results.", "values": {"unscreened_plasma_energy_of_free_electrons_eV": 2.65, "least_unscreened_plasma_energy_over_polarisations_eV": 1.9, "polarisation_of_plasmon_and_onset": "along a", "lowest_plasmon_eV": 11.13, "interband_onset_eV": null, "reflectance_percent": {"450 nm": 52, "550 nm": 51, "633 nm": 54, "650 nm": 54}, "permittivity_at_633_nm": {"ε1": 3.3, "ε2": 22}, "interband_ε2": {"0.5 eV": 24, "0.75 eV": 30, "1 eV": 23, "1.25 eV": 22, "1.5 eV": 24, "2 eV": 21, "3 eV": 16, "5 eV": 5.5}, "colour_CIELAB": {"L*": 77, "a*": 1, "b*": 0, "C*": 1}, "sunlight_absorbed_by_an_opaque_piece_percent": 47, "daylight_through_a_10_nm_film_percent": 23, "width_of_hyperbolic_range_eV": 0.0, "absorption_of_a_small_sphere_in_water_um2_per_um3": {"400 to 700 nm": 14, "700 to 1350 nm": 4.9}, "mean_interband_ε2_from_800_to_2500_nm": 24}, "structure": {"cell": {"a": 4.375, "b": 19.974, "c": 9.136}, "sites": [["Ba", "4a", 0, 0, 0], ["Ba", "4c", 0, 0.2162, 0.25], ["Cu", "4c", 0, 0.5717, 0.25], ["Ga", "4c", 0, 0.4264, 0.25], ["Ga", "8f", 0, 0.1634, 0.6137], ["Ga", "8f", 0, 0.3687, 0.5125]], "relaxed_in": "r²SCAN", "starting_structure": "a calculated one from the Alexandria database"}, "ground_state": {"method": "r²SCAN", "program": "dft", "energy_above_hull_meV_per_atom": 97, "magnetic_order": "none"}, "notes_on_the_results": {"notes": ["The free electrons' plasma energy is 2.65 eV (3.2 along a, 1.9 along b and 2.7 along c). The plasmon is given for light polarised along a, where the crystal conducts best. That polarisation's ε₁ first rises through zero at 0.56 eV, but with an ε₂ of 23 that is too damped to count as a plasmon. The lowest zero that is sharp, or has little loss, is the plasmon at 11.13 eV.", "For light polarised along a, the ε₂ of the transitions between bands is already over 1 at 0.3 eV, the lowest energy that is looked at, so no onset is given. A clear window, in which it stays under 1 just above the plasmon, is looked for only where the plasmon lies under 5 eV.", "At 633 nm, by axis, ε is 6.7 + 25i along a, 7.5 + 19i along b and −4.5 + 21i along c. Depending on the polarisation, it reflects 54% along a, 49% along b and 59% along c, a contrast of 10 points.", "The absorption of a small sphere of it in water has no strong, clear peak between 0.5 and 5 eV, but rises to 95 μm² per μm³ by 5 eV. The sphere's plasmon needs ε₁ near −3.5 and a small ε₂.", "From 1.70 eV to 2.39 eV, ε₁ is negative for one polarisation and positive for another, and that is the widest of several such stretches. But to count as hyperbolic it has to be larger in size than ε₂ in both, and no such range is 0.05 eV wide. Within that stretch it comes nearest at 1.92 eV, where ε is 8.4 + 26i along a, 8.3 + 18i along b and −4.9 + 23i along c.", "The remaining notes are on the crystal's structure and ground state.", "The crystal's relaxation moved far from the starting structure."]}, "run_times": {"this_property": ["r²SCAN single point with independent-particle optics (16 atoms, 160 k-points, 80-point k-mesh for the optics, 237 bands, k·p interpolation between the k-points): 74 s on 16 vCPUs (Intel Xeon)."]}}